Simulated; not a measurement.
{"material": "amorphous Pb₂₆Al₁₇Bi₁₂Te₄₅ oxide", "nominal_atomic_percent": {"Al": 6.55, "Bi": 4.62, "O": 61.46, "Pb": 10.02, "Te": 17.34}, "how_its_cells_were_made": "The learned potential PET-MAD-S 1.6 cooled 6 melts of about 100 atoms (starting temperature 3200 to 3500 K) at 71 to 77 K/ps, with its pressure corrected to DFT's, to 45% of their starting temperature, and then to 300 K in a few ps. VASP, in r²SCAN+rVV10 without spin, then relaxed each glass's atoms and volume at 0 K. Springs kept the hot anions from pairing. So fast a quench leaves more disorder than a real glass has, and the composition may really crystallise or unmix.", "cell": "Number 3 of 6. One cell's values scatter about the glass's.", "atoms_in_the_cell": {"Al": 7, "Bi": 5, "O": 62, "Pb": 10, "Te": 17}, "structure": {"method": "A learned potential's quench, last relaxed in r²SCAN+rVV10 by our DFT code.", "cubic_cell_side_angstrom": 11.972, "positions_angstrom": {"Al": [[0.97, 10.2, 9.89], [5.19, 11.65, 0.68], [7.92, 6.23, 0.92], [1.0, 9.24, 0.76], [4.09, 7.61, 6.93], [5.44, 0.51, 7.41], [1.16, 6.55, 6.11]], "Bi": [[10.8, 6.28, 10.89], [3.24, 2.46, 6.49], [6.23, 6.94, 4.55], [3.14, 1.0, 10.2], [4.7, 11.51, 4.31]], "O": [[1.19, 7.11, 2.79], [1.51, 1.56, 7.3], [2.02, 7.84, 0.29], [2.74, 7.15, 5.72], [1.84, 10.08, 2.09], [2.46, 10.9, 9.19], [2.14, 2.68, 4.4], [9.16, 11.12, 7.7], [0.92, 10.48, 11.55], [3.75, 5.8, 11.72], [6.46, 5.31, 9.31], [7.72, 8.32, 4.71], [11.25, 2.92, 4.09], [6.96, 0.6, 8.5], [1.07, 6.33, 7.86], [4.38, 5.9, 7.37], [6.86, 3.94, 4.76], [7.48, 2.66, 2.63], [8.69, 0.25, 3.1], [11.88, 7.76, 5.72], [0.75, 4.93, 5.51], [0.46, 2.05, 10.3], [5.45, 1.54, 4.0], [11.77, 10.85, 8.71], [5.01, 10.79, 8.03], [6.36, 11.62, 5.91], [11.41, 5.91, 0.94], [9.65, 9.4, 9.84], [4.12, 0.23, 1.96], [3.81, 2.78, 11.62], [4.26, 1.56, 8.48], [0.72, 8.43, 9.62], [5.86, 2.15, 6.58], [9.09, 7.41, 1.63], [5.35, 8.19, 8.39], [8.07, 3.69, 7.72], [11.88, 11.71, 3.22], [10.36, 9.02, 3.74], [5.92, 10.05, 0.77], [10.7, 3.38, 7.76], [6.54, 0.84, 1.01], [6.64, 7.4, 0.37], [9.6, 5.92, 8.62], [7.08, 5.71, 2.56], [8.77, 11.19, 0.59], [0.81, 3.2, 0.95], [10.7, 4.13, 10.83], [6.07, 4.22, 11.91], [8.47, 6.03, 11.17], [9.11, 0.79, 10.04], [11.22, 10.55, 5.94], [11.4, 8.61, 1.23], [2.99, 8.74, 7.87], [3.73, 6.68, 2.31], [5.07, 8.45, 5.69], [0.96, 5.7, 10.42], [5.66, 8.43, 2.84], [2.44, 11.7, 4.17], [4.65, 11.82, 11.02], [3.9, 0.45, 6.16], [8.76, 4.54, 1.19], [7.11, 6.22, 6.78]], "Pb": [[1.79, 11.35, 6.88], [6.94, 9.53, 6.66], [7.9, 10.75, 10.59], [8.25, 9.43, 2.73], [7.64, 7.24, 9.36], [4.97, 2.61, 1.88], [10.51, 0.76, 4.62], [8.09, 3.84, 10.75], [0.76, 3.48, 8.58], [3.06, 8.35, 3.83]], "Te": [[8.75, 1.02, 8.25], [11.47, 2.62, 11.81], [4.53, 4.35, 10.83], [4.2, 9.56, 9.15], [8.44, 0.91, 1.36], [6.01, 4.87, 7.5], [6.95, 2.05, 5.07], [10.39, 9.7, 8.15], [0.83, 3.92, 3.89], [11.92, 9.35, 4.68], [8.3, 4.31, 3.04], [1.9, 6.97, 9.42], [1.67, 11.93, 2.48], [9.53, 4.73, 7.17], [2.18, 6.22, 1.29], [5.15, 8.3, 1.03], [10.92, 7.14, 2.31]]}}, "density": {"method": "The volume that VASP's r²SCAN+rVV10 gave after the learned potential's quench.", "known_error": "It was 4% from the measured density (root mean square) in 45 oxide glasses and dense films.", "g_per_cm3": 6.26}, "thermal_conductivity": {"method": "Calculated by the harmonic theory of Allen and Feldman, in r²SCAN+rVV10 without spin, by our plane-wave PAW DFT code. That relaxed the cell's atoms again at its volume, to 0.003 eV/Å, and found its force constants by perturbation theory, at 500 eV and Γ. They were interpolated to 4×4×4 wavevectors, with the long-ranged forces of the Born charges. A mode's diffusivity sums its couplings to the others by the heat flux, and we gave that sum's delta function a Gaussian's standard deviation of 0.88 meV, which is four spacings of the lower half of the modes. The modes have Bose–Einstein statistics, and the structure is frozen at every temperature. Anharmonicity, the long free paths of sound waves, any electrons' heat and a film's interfaces are left out.", "known_error": "It usually reads low, and it failed its check on films. For about 55 bulk oxide glasses at room temperature, it gave a median 0.8 of the measured value, and 0.65 to 1.1 for eight in ten. About a quarter of those were measured as diffusivities, which we multiplied by our own heat capacities. For 19 oxide and nitride films the median was 0.8 too, but that range was 0.5 to 1.6, and it predicted the changes between one laboratory's films no better than assuming none. In–Zn and In–Ga–Zn oxides read 0.45 to 0.75, and no oxide of Hf or Zr could be checked. Other temperatures are nearly unchecked, and the cold values can be much lower still, as Si₃N₄'s was at 100 K.", "at_300_k_w_per_m_k": 0.411, "along_x_y_and_z_at_300_k_w_per_m_k": [0.418, 0.408, 0.408], "by_temperature_w_per_m_k": {"100 K": 0.25, "150 K": 0.315, "200 K": 0.359, "250 K": 0.389, "300 K": 0.411, "400 K": 0.438, "500 K": 0.454, "600 K": 0.463}}, "dielectric_response": {"method": "Perturbation theory in r²SCAN+rVV10 by our DFT code, on a shifted 2×2×2 mesh, with the ions' part from the harmonic modes at Γ. One soft mode can dominate that part in a cell.", "known_error": "These weren't themselves checked against measurements. In 356 oxide cells both constants were a median 2% above those of a method in VASP, whose static constant erred by about 25% against measured oxides. That one was 1.6 to 1.8 times too high for five of nine films with much La or Zr, and only 0.4 to 0.6 of the four highest measured constants, those of Nb₂O₅, SrTa₂O₆, LaLuO₃ and a bismuth borate.", "electronic_dielectric_constant": 4.24, "static_dielectric_constant": 18.5, "mean_born_charges_e": {"Al": 3.03, "Bi": 3.9, "O": -2.14, "Pb": 3.04, "Te": 3.61}}, "run_times": ["r²SCAN+rVV10 relaxation, perturbation theory with a field and Allen–Feldman sums in our DFT code (101 atoms): 1,021 s on 16 vCPUs (Intel Xeon)."]}